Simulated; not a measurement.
{"formula": "Ca4LaZn5", "space_group": "P4/mmm", "property": "magnetic ground state among collinear orders", "method": {"name": "r²SCAN", "program": "dft", "known_error": "On metals with no moment on V to Ni or in an f shell in our tests, it told rightly whether a magnet has a net moment or is an antiferromagnet in 4 of 7, gave moments to 7 of 18 that have no magnetic order, and made weak magnets' moments several times too large. Its competing phases and elements may have used any of our builds. Put on one zero, their energies agreed within 0.13 meV per atom in nine of ten, but about one magnetic run in fifty ended in another state."}, "notes": ["The moments are spins alone, and a site's is that within a sphere whose radius is about 0.4 of its atom's shortest bond.", "The polarisation is averaged over about 0.1 eV."], "caution": "Some of these results are doubtful; see the notes after them.", "structure": {"cell": {"a": 3.674, "c": 18.423}, "sites": [["Ca", "2g", 0, 0, 0.2038], ["Ca", "2g", 0, 0, 0.4008], ["La", "1a", 0, 0, 0], ["Zn", "1d", 0.5, 0.5, 0.5], ["Zn", "2h", 0.5, 0.5, 0.1048], ["Zn", "2h", 0.5, 0.5, 0.3034]], "relaxed_in": "r²SCAN", "starting_structure": "a calculated one from the Alexandria database"}, "values": {"magnetic_order": "ferromagnetic", "kind_of_order_is_decided_in_this_method": false, "net_moment_μB_per_formula_unit": 0.24, "magnetisation_T": 0.011, "site_moments_μB": {"La": 0.11}, "spin_polarisation_at_fermi_level_percent": 5, "list_of_orders": [{"order": "parallel spins", "energy_meV_per_magnetic_atom": 0}, {"order": "no moments", "energy_meV_per_magnetic_atom": 7.0}]}, "ground_state": {"method": "r²SCAN", "program": "dft", "energy_above_hull_meV_per_atom": 30}, "notes_on_the_results": {"notes": ["By their coarse meshes of k-points, the list's energies can be several meV off.", "The magnetic order is undecided, since a rougher run with opposed spins, which are slight within the atomic spheres, ended near or below parallel spins and wasn't followed up. The values are for the lowest of the other states. DFT often gives a metal weak moments that the real one lacks, so this one's may not be real.", "No state is clearly lower than this one, of those found from six collinear starts. The list's distances and energies, per La, are from rougher runs with fewer k-points, on the structure relaxed from parallel spins. With the two compared states relaxed and with the full k-points, the best other state lies 4.4 meV per La higher. One rougher run, whose opposed spins are slight within the atomic spheres, ended 0.1 meV per La below parallel spins, and isn't counted among the other states. So parallel spins may lead by less or not at all."]}}